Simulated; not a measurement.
{"formula": "C3H3N7O3", "space_group": "P-1", "property": "effective masses", "method": {"name": "r²SCAN+rVV10 without spin–orbit coupling or phonons, as the bare bands' conductivity masses, averaged over each edge's carriers at 300 K", "program": "The DFT code and BoltzTraP2 26.3.1"}, "notes": ["A carrier's mass is the harmonic mean over directions.", "The distance to the next band is the least at one k-point, among the states within 0.1 eV of the edge.", "A density-of-states mass gives the effective density of states at 300 K, and can lie under the conductivity mass where a band isn't parabolic.", "Coordinates of k are in the reciprocal axes of the conventional cell.", "The remaining notes are on the crystal's structure and ground state.", "In a crystal of molecules, the gap in r²SCAN+rVV10 was typically 35 to 45% narrower than by G₀W₀ in our tests."], "structure": {"cell": {"a": 5.087, "b": 7.568, "c": 9.216, "alpha": 99.1, "beta": 96.38, "gamma": 105.51}, "sites": [["C", "2i", 0.0511, 0.2578, 0.1832], ["C", "2i", 0.1244, 0.8, 0.0422], ["C", "2i", 0.3284, 0.8491, 0.1806], ["H", "2i", 0.2448, 0.9057, 0.2756], ["H", "2i", 0.4559, 0.2631, 0.1289], ["H", "2i", 0.4798, 0.0526, 0.8325], ["O", "2i", 0.2493, 0.1342, 0.6337], ["O", "2i", 0.311, 0.4339, 0.6873], ["O", "2i", 0.3856, 0.6771, 0.204], ["N", "2i", 0.0894, 0.7225, 0.5972], ["N", "2i", 0.1103, 0.2875, 0.3361], ["N", "2i", 0.1377, 0.2099, 0.9546], ["N", "2i", 0.1898, 0.7706, 0.9027], ["N", "2i", 0.2481, 0.2472, 0.1001], ["N", "2i", 0.2478, 0.7276, 0.5207], ["N", "2i", 0.3699, 0.2919, 0.697]], "relaxed_in": "r²SCAN+rVV10", "starting_structure": "a measured one from the Crystallography Open Database"}, "values": {"electron_mass_mₑ": 29, "electron_masses_by_direction_mₑ": {"at 26° from [111]": 20, "at 13° from [1−10]": 30, "at 19° from c": 44}, "electron_density_of_states_mass_mₑ": 19, "effective_density_of_conduction_states_at_300_K_per_cm3": 2e+21, "conduction_bottom_at": "zone-boundary point k = (0, 0, 0.5)", "distance_to_the_next_conduction_band_eV": 0.0, "hole_mass_mₑ": 4.1, "hole_masses_by_direction_mₑ": {"at 3° from [011]": 1.6, "at 14° from [01−1]": 18, "at 11° from the normal to the bc plane": 31}, "hole_density_of_states_mass_mₑ": 7.5, "effective_density_of_valence_states_at_300_K_per_cm3": 5.2e+20, "valence_top_at": "zone-boundary point k = (0.5, 0, 0)", "distance_to_the_next_valence_band_eV": 0.24}, "ground_state": {"method": "r²SCAN+rVV10", "program": "dft", "energy_above_hull_meV_per_atom": 579, "magnetic_order": "none"}, "notes_on_the_results": {"on_the_method": {"known_error": "We have no test on crystals of molecules or on bands as narrow as its electrons' and holes', whose masses depend strongly on the functional, and whose real carriers often hop as small polarons."}}, "run_times": {"this_property": ["r²SCAN+rVV10 single point with band energies, 5 runs (32 atoms, 30 k-points): from 11 s (bands at 82 k-points) to 21 s (bands at 307 k-points) on 16 vCPUs (AMD EPYC), summing to 82 s.", "BoltzTraP2, band interpolation and Boltzmann transport (32 atoms, 6 bands, 621 irreducible k-points): 6 s on 4 vCPUs (Intel Xeon).", "Together these used 22 vCPU-minutes."]}}